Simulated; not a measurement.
{"defect": "a dangling bond on Si, backed by two Ge and one O", "passivant": "F", "place": "0.4 Å into the Si₀.₇₅Ge₀.₂₅ from interface 4, the lower (001) face of Si₀.₇₅Ge₀.₂₅ under SiO₂", "stack": "HfO₂/SiO₂ on Si₀.₇₅Ge₀.₂₅(001)", "series": ["one dangling bond's passivants (at H114, a dangling bond on Si, backed by two Ge and one O) in a stack of HfO₂/SiO₂ on Si₀.₇₅Ge₀.₂₅(001), by the passivant", "F on the dangling bonds in a stack of HfO₂/SiO₂ on Si₀.₇₅Ge₀.₂₅(001)", "F, at the dangling bond that H114 leaves in a stack of HfO₂/SiO₂ on Si(001), and in stacks of the same bonding, by the channel's share of Ge"], "model": "The clean cell has 289 atoms and is 10.9 × 10.9 Å in the plane. It repeats 16 Å of Si₀.₇₅Ge₀.₂₅, 6 Å of amorphous SiO₂, 10 Å of amorphous HfO₂ and 6 Å of amorphous SiO₂, with no vacuum. The cell is a periodic stack of 16 Å of Si₀.₇₅Ge₀.₂₅(001), at Si's r²SCAN lattice in the plane, and 10 Å of amorphous HfO₂, of about 9.5 g/cm³, with 6 Å of amorphous SiO₂ between them on each side. The alloy is ordered, and its outermost plane on each face is all Si. The channel's two faces have 24 Si–O and 4 Si–H bonds, and 2 Si–Si between their own atoms. The film has just enough oxygen to close every shell. The learned potentials NEP89 and PET-MAD melted the film and cooled it over about 160 ps, with restraints that kept the faces' chosen bonds, the layers and a small dipole, and kept it from crystallising. It was chosen from several such quenches for a clean gap and a weak field in the channel, in r²SCAN, as HfO₂/SiO₂ on Si(001), whose elements were then changed. r²SCAN made and undid 12 defects in it, to let it settle, and relaxed its atoms and its period. A real interface has many local structures, and this is only one model.", "method": "Plane-wave PAW DFT in our DFT code, with waves that fade out about a cutoff of 510 eV and end at 561, the one k-point (¼, ¼, ¼) and 0.01 eV of Gaussian smearing. The meta-GGA r²SCAN and the screened hybrid HSE06 each relaxed all the atoms, at a fixed lattice. The learned potential PET-MAD, which knows no charge, relaxed 10 starts of the bare defect and 40 with the passivant, and proposed their forms. Rough neutral single points, and then the relaxed states' orbitals, suggested which charges could be stable with the Fermi level between about -1.6 and 2.5 eV on HSE06's scale below. No charge past ±4 was tried, nor past ±2 in a cell that differs from the clean one only by an O atom or an added H. r²SCAN relaxed the likeliest forms, and any that were built by rule, with the charge +1, 0 or −1 when bare and 0 with the passivant. In each charge that the passivated one held, it also relaxed any new form among the lowest two that another learned potential found from those forms and 32 or more distortions. For the passivated defect that search had two rounds, whose starts and forms are counted together, repeats included. The second had more and other distortions, and handed up to twice as many forms to r²SCAN. HSE06 relaxed the lowest of them, and further starts. Each charge's lowest state was then solved again with a free spin and a search for lower electronic states. A charge counts only if it stays at the defect, and its periodic images are removed by this study's own solution of Komsa and Pasquarello's model for layered dielectrics. The single points are only of the charges that HSE06 holds. So small a cell can't show a shallow level. A layer's band edges are calculated apart, in the same functional on a k-mesh, and lined up by the potential at its inner atoms. They are the bulk material's, and lack a thin layer's confinement, though a monolayer's are those of the lone sheet. A crystal's have r²SCAN's shift from spin–orbit coupling, which nothing else has, and a glass's lie in the tails of its bands. No energy has vibrations or temperature.", "known_errors": "Against 10 measured activation energies of H₂'s reaction with dangling bonds and of the H's loss, with zero-point terms, HSE06 was 0.35 eV off on average (16% of their size). That missed our marks, but beat predicting no change between like cases. The others' mean misses were: HISS 0.36 eV (17%), r²SCAN 0.39 eV (18%). At the Si and Ge of a channel, its barriers counted from H₂ in the gas were on average 0.33 eV too low (21%), and its energies to free an H atom 0.48 eV too high (18%). Some of the measured barriers count from H₂ dissolved in the oxide, which could move that first error by 0.1 eV (6%) either way. Those are all in Si, SiGe, SiC or SiO₂, and no other material's, passivant's or step's energy was checked. r²SCAN's anharmonic X–H stretches were on average 2.6% from 12 measured ones, some of them on free surfaces. That failed our check, as it did no better between like cases than predicting no change. Against 10 measured levels of dangling bonds at Si and SiC under SiO₂, HSE06 was 0.58 eV off on average (28% of the gap). That failed our check, as it did no better between like cases than predicting no change. On Si its +1/0 levels were on average 0.31 eV too low (28%), and its 0/−1 levels 0.13 eV too high (12%). On SiC those of a C adatom over a second-layer C, which may not be the measured centre, were 2.01 eV too high (62%). Against 46 measured levels of main-group defects in bulk crystals, placed in the middle of such stacks' channels, HSE06 gave a value for 43, and was 0.13 eV off on average (7% of the gap). That missed our marks, but beat predicting no change between like cases. Against 24 measured levels of transition metals placed likewise, HSE06 was 0.18 eV off on average (13% of the gap). That passed our check. Against 9 measured levels in insulators, which are less surely assigned, HSE06 gave a value for 7, and was 0.54 eV off on average (8% of the insulator's calculated gap), mostly too low. That missed our marks, but beat predicting no change between like cases. Against 36 measured valence offsets at insulators, HSE06 was 0.73 eV off on average (36% of their size), mostly too low. That missed our marks, but beat predicting no change between like cases. HSE06's isotropic hyperfine couplings were a median of 22% from 9 measured ones. That missed our marks, but beat predicting no change between like cases. This stack's HSE06 barrier for holes from amorphous HfO₂ into amorphous SiO₂, as a mean over its interfaces, is 0.54 eV (53%) under the median of 2 laboratories' measurements. A 4×4 k-mesh moved r²SCAN's formation energies of seven defects by up to 0.03 eV (about 1%) in a stack on Si that is 12 Å wide, and a Si vacancy's by 0.18 eV (about 5%) in one of 11 Å. The search for forms had one round unless the method says two, and it can miss a lower one, above all in a glass. After one round, a harder search put some charge over 0.1 eV lower in r²SCAN in 18 of 70 random defects, by 0.55 eV on average (19% of those formation energies) and up to 1.3. After two, a third round did so in 8 of 50 others, by 0.47 eV on average (23% of those formation energies) and up to 1.0. A state with fewer than two unpaired electrons had our DFT code's light search for lower electronic states, and its standard one lowered none of 180 such states. In 139 defects, VASP's r²SCAN levels on the same structures differed by 0.02 eV on average (0.8% of the first layer's HSE06 gap). In 73 cases drawn at random, a wider search from another seed found a passivated form over 0.1 eV lower in r²SCAN for 21, by up to 3.44 eV (74% of its binding energy). In 69 cases, VASP's r²SCAN binding energy on the same structures differed by 0.03 eV on average (0.5%).", "notes": ["The stack was built round an H atom at this site, so a larger passivant may have less room than one that was there as the insulator grew.", "In each charge the search preferred forms in which the passivant stays as a cap on that atom. One with other bonds can be lower.", "The lone interstitial: In HSE06's charge +1 it brings the new bonds Si52–F290 and Si63–F290. In HSE06's charge −1 it brings the new bond Si52–F290.", "Bare: At a level outside the gap of Si₀.₇₅Ge₀.₂₅, one of the two charges would in time give its carrier to those bands. It stays at the defect here, since this thin cell's gap is wider or its own atoms hold it.", "With the passivant: No other charge was run, as no form had an orbital at the defect that could take one in that range. This cell can't show a shallow level.", "With the passivant: The defect may have further levels in its own layer's wider gap, since a charge whose orbital lies in the bands of Si₀.₇₅Ge₀.₂₅ can't be kept on it here."], "conventions": "Edges, levels and orbitals count from each functional's own valence edge of Si₀.₇₅Ge₀.₂₅, where that layer comes nearest to the bare defect, though a lone interstitial inside that layer counts from the edge at its own place. A built-in field makes that edge vary with depth, which moves any energy that changes the charge. A binding energy is what it takes to remove the passivant, and a reaction energy is negative where passivation gives energy off. An energy at an edge or at mid-gap has the Fermi level there in Si₀.₇₅Ge₀.₂₅, and each defect in its lowest held charge. Atoms keep their numbers in the clean stack, added ones follow those, and z runs across the layers. Each near atom is at its periodic image nearest the defect, so a bond may cross the cell's edge. An IAO charge is an atom's charge in our DFT code's intrinsic atomic orbitals.", "band_edges_eV": {"HSE06": {"Si₀.₇₅Ge₀.₂₅": {"valence": 0.0, "conduction": 0.91}, "amorphous HfO₂": {"valence": -3.5, "conduction": 2.05}, "amorphous SiO₂": {"valence": -4.07, "conduction": 3.4}}, "HISS": {"Si₀.₇₅Ge₀.₂₅": {"valence": 0.0, "conduction": 1.17}, "amorphous HfO₂": {"valence": -3.94, "conduction": 2.42}, "amorphous SiO₂": {"valence": -4.61, "conduction": 3.93}}, "TASK": {"Si₀.₇₅Ge₀.₂₅": {"valence": 0.0, "conduction": 0.84}, "amorphous HfO₂": {"valence": -3.25, "conduction": 2.07}, "amorphous SiO₂": {"valence": -3.86, "conduction": 4.64}}, "r²SCAN": {"Si₀.₇₅Ge₀.₂₅": {"valence": 0.0, "conduction": 0.57}, "amorphous HfO₂": {"valence": -2.99, "conduction": 1.46}, "amorphous SiO₂": {"valence": -3.46, "conduction": 2.9}}, "G₀W₀ from HSE06, in the bulk crystal, on HSE06's scale, with no like correction to the defect's levels": {"known_error": "G₀W₀'s edges aren't shown to be better than the hybrids'. It has no vertex terms or vibrations, its gap of Si is 1.41 eV, or 26% over the 1.12 measured at room temperature, and a start from r²SCAN made seven crystals' gaps 6 to 15% narrower.", "Si₀.₇₅Ge₀.₂₅": {"valence": -0.55, "conduction": 0.63}}}, "binding_energy_eV": {"against a free F atom": {"with both in charge 0": {"HSE06": 6.23, "HISS": 6.36, "r²SCAN": 6.37}, "at the valence edge": {"HSE06": 6.23, "HISS": 6.3, "r²SCAN": 6.37}, "at mid-gap": {"HSE06": 6.23, "HISS": 6.36, "r²SCAN": 6.37}, "at the conduction edge": {"HSE06": 6.01, "HISS": 6.23, "r²SCAN": 6.28}}, "against interstitial F, as found at one place 6.5 Å into the Si₀.₇₅Ge₀.₂₅": {"at the valence edge, where HSE06 gives that the charge +1": {"HSE06": 3.18, "r²SCAN": 3.3}, "at mid-gap, where HSE06 gives that the charge +1": {"HSE06": 3.64, "r²SCAN": 3.58}, "at the conduction edge, where HSE06 gives that the charge −1": {"HSE06": 3.31, "r²SCAN": 3.43}}}, "reaction_energy_at_mid-gap_eV": {"exchanging atoms with F₂ molecules": {"HSE06": -5.45, "HISS": -5.72, "r²SCAN": -5.51}, "from HF, giving off 1/2 H₂": {"HSE06": -2.55, "HISS": -2.68, "r²SCAN": -2.69}}, "effect on the gap of Si₀.₇₅Ge₀.₂₅": {"bare, it has a deep level in the gap; with the passivant, it is neutral across the gap": ["HSE06", "HISS", "r²SCAN"]}, "lowest_held_charges_as_the_Fermi_level_rises_through_that_gap": {"bare": {"HSE06": ["0", "−1"], "HISS": ["+1", "0", "−1"], "TASK": ["0", "−1"], "r²SCAN": ["0", "−1"]}, "passivated": {"HSE06": ["0"], "HISS": ["0"], "r²SCAN": ["0"]}}, "charge_transition_levels_eV": {"bare": {"+1/0": {"HSE06": -0.04, "HISS": 0.07, "TASK": -0.43, "r²SCAN": -0.28}, "0/−1": {"HSE06": 0.7, "HISS": 1.04, "TASK": 0.47, "r²SCAN": 0.48}}, "passivated": "No deep level was found."}, "agreement_of_the_functionals": {"spread_of_the_binding_energy_at_mid-gap": "0.14 eV, or 2% of HSE06's binding energy", "all_give_the_reaction_with_the_elements_one_sign": true, "all_give_one_effect_on_the_gap": true}, "bare_at_mid-gap_in_HSE06": [{"charge": "0", "net_spin_moment_mu_B": 1, "atoms": [{"atom": "Si4", "bonds_angstrom": {"O110": 1.636, "Ge10": 2.368, "Ge15": 2.374}, "bond_angles_degrees": [101.9, 104.2, 111.8], "iao_charge": 0.57, "iao_charge_in_the_clean_stack": 0.73}], "largest_move_of_a_host_atom_angstrom": {"within 5 Å": 0.04, "beyond": 0.01}, "hirshfeld_spins": {"Si4": 0.58}, "hyperfine_couplings_MHz": [{"atom": "Si4", "isotope": "Si-29", "isotropic": -480.3, "principal_values": [-606.5, -418.7, -415.6]}, {"atom": "O110", "isotope": "O-17", "isotropic": -27.8, "principal_values": [-44.9, -19.6, -18.9]}, {"atom": "Si20", "isotope": "Si-29", "isotropic": -24.0, "principal_values": [-33.6, -19.6, -18.8]}, {"atom": "Si19", "isotope": "Si-29", "isotropic": -22.0, "principal_values": [-30.6, -18.3, -17.1]}], "localised_orbitals": [{"eV": -0.48, "spin": "up", "filling": 1.0, "share_on_the_near_atoms": 0.71, "largest_shares": {"Si4": 0.37, "Ge10": 0.09, "Ge15": 0.06}}, {"eV": 1.23, "spin": "down", "filling": 0.0, "share_on_the_near_atoms": 0.68, "largest_shares": {"Si4": 0.37, "Ge10": 0.07, "Ge15": 0.07}}], "included_correction_for_periodic_images_eV": 0.0}], "passivated_in_HSE06": [{"charge": "0", "net_spin_moment_mu_B": 0, "atoms": [{"atom": "F290", "bonds_angstrom": {"Si4": 1.595}, "iao_charge": -0.54}, {"atom": "Si4", "bonds_angstrom": {"F290": 1.595, "O110": 1.615, "Ge10": 2.35, "Ge15": 2.359}, "bond_angles_degrees": [104.1, 105.8, 107.0, 111.9, 113.3, 113.8], "iao_charge": 1.19, "iao_charge_in_the_clean_stack": 0.73}], "new_bonds_angstrom": {"Si4–F290": 1.6}, "largest_move_of_a_host_atom_angstrom": {"within 5 Å": 0.05, "beyond": 0.01}, "included_correction_for_periodic_images_eV": 0.0, "near_atoms_angstrom": {"Si4": [-0.34, -0.3, 0.66], "F290": [0.34, 0.3, -0.66], "O110": [-1.44, -1.37, 0.18], "Ge15": [1.21, -1.5, 1.97], "Ge10": [-1.57, 1.29, 1.89], "Si3": [-2.4, -2.62, 0.64], "O115": [2.69, 2.38, -0.61], "O155": [-2.03, -1.68, -2.85], "O152": [0.76, 3.17, -2.17], "Si7": [2.83, -2.69, 0.74], "Si1": [-2.79, 2.97, 0.67], "O117": [2.43, -3.31, -0.71], "Si18": [-0.09, 2.59, 3.28], "Ge23": [2.64, -0.06, 3.31], "Si185": [2.37, 2.83, -2.12], "O113": [-2.6, -3.42, -0.76], "Si19": [-2.87, -0.15, 3.31], "Si20": [-0.05, -2.87, 3.45], "O199": [2.83, 1.66, -3.13]}}], "run_times": ["r²SCAN relaxation in our DFT code, 22 runs (288 to 290 atoms): 176 to 1,584 s each on 16 vCPUs (AMD EPYC, AMD EPYC 9755, AMD EPYC 9R45, Intel Xeon, Intel Xeon 6975P-C).", "search of the defect's forms with the learned potential PET-MAD, 5 runs (288 to 290 atoms): 193 to 619 s each on 16 vCPUs (AMD EPYC).", "r²SCAN single point with a search for lower states in our DFT code, 8 runs (288 to 290 atoms): 209 to 703 s each on 32 vCPUs (AMD EPYC, Intel Xeon).", "r²SCAN rough single points on the proposed forms in our DFT code, 7 runs (288 to 290 atoms): 107 to 451 s each on 16 vCPUs (AMD EPYC, Intel Xeon, Intel Xeon 6975P-C).", "r²SCAN relaxation in our DFT code, 10 runs (288 to 290 atoms): 195 to 1,107 s each on 32 vCPUs (AMD EPYC, AMD EPYC 9755, Intel Xeon).", "HSE06 relaxation in our DFT code, 6 runs (289 to 290 atoms): 404 to 1,399 s each on 32 vCPUs (AMD EPYC, Intel Xeon).", "HSE06 single point with a search for lower states in our DFT code, 4 runs (288 to 289 atoms): 78 to 87 s each on one H200.", "HSE06 relaxation in our DFT code, 3 runs (288 atoms): 27 to 43 s each on one H200.", "HISS single point with a search for lower states in our DFT code, 3 runs (288 atoms): 98 to 116 s each on one H200.", "HISS single point with a search for lower states in our DFT code (289 atoms): 105 s on one H100.", "TASK single point with a search for lower states in our DFT code, 4 runs (288 to 289 atoms): 211 to 557 s each on 32 vCPUs (AMD EPYC).", "relaxations with a learned potential, and not DFT, 8 runs (289 to 290 atoms): 7 to 14 s each on one shared H100.", "HSE06 single point with a search for lower states in our DFT code, 2 runs (289 to 290 atoms): 1,236 to 1,729 s each on 60 vCPUs (AMD EPYC, Intel Xeon).", "HISS single point with a search for lower states in our DFT code (289 atoms): 2,494 s on 60 vCPUs (Intel Xeon).", "HSE06 single point with a search for lower states in our DFT code, 2 runs (290 atoms): 74 to 81 s each on one H100.", "r²SCAN relaxation in our DFT code (289 atoms): 15 s on one H100."]}